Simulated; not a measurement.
{"formula": "CaPd4SnP2", "space_group": "P4/mmm", "property": "plasma frequency and Fermi velocity", "method": {"name": "r²SCAN", "program": "The DFT code and BoltzTraP2 26.3.1", "known_error": "In our tests on 28 metals, its plasma frequencies missed the measured ones by 13% in the median and were mostly too high, most of all in the magnets Fe and FeSn, at 1.7 and 2.6 times the measured."}, "notes": ["BoltzTraP2 interpolated the bands from 147 irreducible k-points. The sums over the Fermi surface are at 300 K, without spin–orbit coupling. The plasma frequency is Drude's, unscreened. All electrons are taken to have one mean free path λ, which isn't calculated. Correlations that make electrons heavier are left out."], "values": {"plasma_frequency_eV": 4.82, "rms_fermi_velocity_1e5_m_per_s": 6.39, "resistivity_times_mean_free_path_1e-16_ohm_m2": 13.9, "lowest_plasma_frequency_eV": 3.95, "highest_plasma_frequency_eV": 5.2, "resistivity_times_mean_free_path_along_best_axis_1e-16_ohm_m2": 12.0, "resistivity_times_mean_free_path_along_worst_axis_1e-16_ohm_m2": 20.5}, "structure": {"cell": {"a": 4.246, "c": 7.847}, "sites": [["Ca", "1a", 0, 0, 0], ["Pd", "4i", 0, 0.5, 0.2889], ["Sn", "1b", 0, 0, 0.5], ["P", "2h", 0.5, 0.5, 0.1408]], "relaxed_in": "r²SCAN", "starting_structure": "a calculated one from the Alexandria database"}, "ground_state": {"method": "r²SCAN", "program": "dft", "energy_above_hull_meV_per_atom": 36, "magnetic_order": "none"}, "notes_on_the_results": {"notes": ["The plasma frequency is 5.20 eV in the ab plane and 3.95 along c, with a root mean square of 4.82. On their own k-mesh, these sums have 0.38 states per eV and atom at the Fermi level.", "The resistivity times λ is 12.0 × 10⁻¹⁶ Ω m² in the ab plane and 20.5 along c, with a harmonic mean of 13.9."]}, "run_times": {"this_property": ["r²SCAN single point with band energies, 2 runs (8 atoms, 300 k-points): 16 s (bands at 147 k-points) and 19 s (bands at 65 k-points) on 4 vCPUs (AMD EPYC).", "r²SCAN single point with band energies (8 atoms, 300 k-points, bands at 320 k-points): 10 s on 16 vCPUs (AMD EPYC).", "BoltzTraP2, band interpolation and Boltzmann transport, 2 runs (8 atoms, 5 bands): 6 s (65 irreducible k-points) and 6 s (147 irreducible k-points) on 4 vCPUs (AMD EPYC).", "Together these used 5.8 vCPU-minutes."]}}